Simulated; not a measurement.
{"subject": "A step of wet etching: the Si–Si bond of Si(OH)₃–SiH₂OH, attacked in water by F⁻, with 3 further water molecules", "context": "The cluster is a free molecule that stands for one site of silicon, with no lattice to hold it. The etchant is met in ammonium fluoride and buffered HF. Clusters and etchants are crossed systematically, so this needn't be a workable etch, and one step's rate isn't a film's etch rate.", "cluster_smiles": "O[Si:1](O)(O)[SiH2:2]O", "etchant_smiles": "[F-:3]", "numbered_atoms": "1 is the centre, 2 leaves it, and 3 or an atom like it attacks. Protons on N, O, S and halogens are free to move, so the names are of the starting forms.", "total_charge": -1, "method": {"search": "A learned potential (OrbMol-v2), with a correction for the solvent that we fitted to DFT, searched at random for the complexes, intermediates and saddles, with protons passing directly or by way of the other molecules. It kept only paths on which the named etchant breaks the named bond, though a water may bind the centre too, and which leave the cluster's other bonds whole. So an attack by another of the molecules, on another bond or on a capping group may be faster. Most of that search ran on a quicker network that we taught to copy the potential, which then refined the lowest. All structures are closed shells, so no path by way of radicals, or of the solid's own electrons and holes, was searched.", "structures_and_vibrations": "B3LYP-D4 in PySCF, in a C-PCM continuum of water with SMD's radii (but at least 2 Å for metals), then converged the lowest candidates, followed each saddle downhill to both its ends by relaxations in short steps, and gave the vibrations, by differences of its forces. Its basis is def2-SVP on H to F, and def2-TZVP on heavier atoms without the main groups' f functions, with diffuse functions on N, chalcogens and halogens. Every structure, vibration and energy here is from DFT or beyond. ", "energies": "Final energies are single points by PySCF, in the def2-TZVPD basis with density fitting, in SMD's continuum of water at 25 °C, with SMD18's radii for Br and I and at least 2 Å for each metal. Elements past Kr have def2's scalar-relativistic core potentials, and there is no other relativity, no spin–orbit coupling and no counterpoise correction. The second continuum is C-PCM, with 1.2 times the van der Waals radii (1.32 Å for H, and at least 2.4 Å for metals) and no surface tensions. The values in a vacuum are on the same structures. There most ions with two or more negative charges don't bind their last electrons, which only the basis holds in. CCSD(T) is a composite estimate of its basis limit in a vacuum, with ωB97M-V's solvation energy added: Hartree–Fock in quadruple zeta, MP2's correlation extrapolated from triple and quadruple zeta (both by PySCF), and Psi4's DLPNO-CCSD(T) less its local MP2 in triple zeta, with its normal cut-offs, but for a tight one on pairs and looser ones on triples. The bases are jun-cc-pV(n+d)Z for H, B to F and Al to Cl, cc-pwCVnZ for the d block, and aug-cc-pwCVnZ less its highest diffuse shell for the heavier p block, with core potentials from Cu on. The d block's outer cores and the heavier p block's d shells are correlated, and other cores are frozen. On 14 small reactions of ours, the local approximation was 0.014 eV (0.6% of their mean size) from canonical CCSD(T) on average, and at most 0.04 eV (3%), and bound every complex a little too weakly.", "charges_and_bond_orders": "Charges, Wiberg's bond orders (both in intrinsic atomic orbitals) and frontier levels are ωB97M-V's in SMD. Atoms are numbered by their lines in that point's own structure, and angles are in degrees.", "free_energies": "A free energy adds to each method's energy the zero-point and thermal terms of a rigid rotor and harmonic oscillator, with Grimme's free-rotor entropy for soft modes, at 1 mol/L. Each state is the lowest arrangement that was found for it, with no symmetry number or entropy of conformers, so values are for one bond. Changes of conformer and of hydrogen bonds, the moves of protons away from an intermediate's centre or within the reactants' and products' complexes, and a metal's uptake of water are all taken to be fast.", "barriers_and_rates": "The barrier is the largest rise in free energy along the path, from the separate reactants, their complex, or any intermediate that is reached before that rise's top. B3LYP-D4, with estimated thermal terms, judges which minima off the path are so reached. But where such a minimum seemed deep enough to raise the barrier, and its way in lay within about 30 kJ/mol of that top, ωB97M-V at 25 °C settles it for all methods. Every method's barrier is along the path that is lowest by ωB97M-V, which needn't be its own lowest. Rates are Eyring's, with no tunnelling or recrossing. The continuum is that of pure water at 25 °C at every temperature, which is a rough stand-in for a hot or concentrated bath, and its own entropy is counted in the energy. Bringing molecules together costs a gas's entropy here, so a barrier from the separate reactants probably grows too fast with temperature, by roughly 15 kJ/mol in 100 K, and these rates give no reliable activation energy."}, "known_errors": "These calculations missed their check against measurements, in every method. On 31 measured rates of molecules in water, ωB97M-V's barriers are 13 kJ/mol (17%) off on average, which is over a hundredfold in rate. It orders 49 of 53 clearly different pairs of molecules' rates rightly, but its differences are about as far off as the measured ones are large. Against 19 etch rates of Si, Ge and their compounds, each taken as one site's barrier, it's 27 kJ/mol (30%) off, and orders only 16 of 21 clear pairs rightly, so it doesn't predict selectivities. Its 22 activation energies are 30 kJ/mol (51%) too low on average. No molecule tested an oxidation, fluoride's attack on Si, or any bond of Si or Ge but Si–O, and nothing tested HfO₂, ZrO₂, a low-k film or any III–V compound but AlN. For Si–Si and Si–H bonds, ωB97M-V's barriers are 4 kJ/mol (5%) off on average against five etch rates of silicon, in baths with no oxidant. In our own tests, three new searches in place of the one, with an earlier and less thorough way of following them up, moved 102 barriers by 4 kJ/mol (6%) on average, 13 of them by over 10, and by at most 26. Converging and vibrating the structures again in a triple-zeta basis on every atom moved 21 smaller cases' barriers by 1.2 kJ/mol (1.4%) on average, and by at most 4. The forces leave out the grid's response. Adding it, on a finer grid, moved 34 structures' free energies by 0.3 kJ/mol on average (0.4% of a typical barrier), and by at most 3.", "separate_reactants": {"about": "The zero of every level is the cluster alone at 1 mol/L, and the etchant together with its waters at 1 mol/L, each in the continuum.", "cluster": {"centre": "Si3", "centre's_charge": 1.54, "centre's_neighbours": [{"atoms": "Si3–Si2", "group": "SiH₂(O), which leaves", "length_ang": 2.342, "bond_order": 0.88, "charge": 0.78}, {"atoms": "Si3–O4", "group": "OH", "length_ang": 1.648, "bond_order": 0.74, "charge": -0.91, "hydrogen_bonds_accepted": 0, "angle_from_the_leaving_atom": 114}, {"atoms": "Si3–O5", "group": "OH", "length_ang": 1.648, "bond_order": 0.74, "charge": -0.91, "hydrogen_bonds_accepted": 0, "angle_from_the_leaving_atom": 113}, {"atoms": "Si3–O6", "group": "OH", "length_ang": 1.647, "bond_order": 0.77, "charge": -0.91, "hydrogen_bonds_accepted": 0, "angle_from_the_leaving_atom": 105}], "highest_filled_eV": -10.023, "lowest_empty_eV": 0.666}, "etchant_with_its_waters": {"molecules": "F⁻ + 3 H₂O", "highest_filled_eV": -11.043, "imaginary_modes_counted_as_real_per_cm": ["44i"]}}, "mechanism": "associative: the centre takes a new group, and the bond breaks afterwards", "lowest_path_found": [{"point": "the reactants' complex", "molecules": "Si₂H₆O₄ + F⁻ + 3 H₂O", "free_energy_at_25_C_kJ_per_mol": {"ωB97M-V": 10.0, "PBE0-D3(BJ)": 1.3, "r²SCAN-D4": -3.9, "LC-ωPBE-D3(BJ)": 14.0, "CCSD(T)": 13.3, "ωB97M-V in C-PCM": 0.6}, "energy_without_thermal_terms_by_ωB97M-V_kJ_per_mol": -72.7, "centre": "Si2", "centre's_charge": 1.52, "centre's_neighbours": [{"atoms": "Si2–Si5", "group": "SiH₂(O), which leaves", "length_ang": 2.351, "bond_order": 0.85, "charge": 0.75}, {"atoms": "Si2–O1", "group": "OH", "length_ang": 1.65, "bond_order": 0.75, "charge": -0.92, "hydrogen_bonds_accepted": 0, "angle_from_the_leaving_atom": 106}, {"atoms": "Si2–O3", "group": "OH", "length_ang": 1.647, "bond_order": 0.74, "charge": -0.95, "hydrogen_bonds_accepted": 0, "angle_from_the_leaving_atom": 112}, {"atoms": "Si2–O4", "group": "OH", "length_ang": 1.641, "bond_order": 0.76, "charge": -0.96, "hydrogen_bonds_accepted": 0, "angle_from_the_leaving_atom": 112}]}, {"point": "saddle 1", "what": "Between the two ends of its descents, Si2–F7 forms.", "unstable_mode_per_cm": "118i", "that_mode_mostly_changes": ["Si2–F7"], "free_energy_at_25_C_kJ_per_mol": {"ωB97M-V": 32.6, "PBE0-D3(BJ)": 37.3, "r²SCAN-D4": 28.3, "LC-ωPBE-D3(BJ)": 42.6, "CCSD(T)": 41.3, "ωB97M-V in C-PCM": 24.3}, "energy_without_thermal_terms_by_ωB97M-V_kJ_per_mol": -51.4, "centre": "Si2", "centre's_charge": 1.49, "centre's_neighbours": [{"atoms": "Si2–Si5", "group": "SiH₂(O), which leaves", "length_ang": 2.324, "bond_order": 0.87, "charge": 0.77}, {"atoms": "Si2–O1", "group": "OH", "length_ang": 1.693, "bond_order": 0.66, "charge": -0.9, "hydrogen_bonds_accepted": 1, "angle_from_the_leaving_atom": 104}, {"atoms": "Si2–O3", "group": "OH", "length_ang": 1.665, "bond_order": 0.73, "charge": -0.92, "hydrogen_bonds_accepted": 0, "angle_from_the_leaving_atom": 121}, {"atoms": "Si2–O4", "group": "OH", "length_ang": 1.671, "bond_order": 0.7, "charge": -0.9, "hydrogen_bonds_accepted": 1, "angle_from_the_leaving_atom": 114}, {"atoms": "Si2–F7", "group": "F", "length_ang": 2.282, "bond_order": 0.18, "charge": -0.71, "hydrogen_bonds_accepted": 1, "angle_from_the_leaving_atom": 71}]}, {"point": "intermediate 1", "what": "an adduct", "molecules": "Si₂H₆O₄F⁻ + 3 H₂O", "free_energy_at_25_C_kJ_per_mol": {"ωB97M-V": 18.4, "PBE0-D3(BJ)": 22.4, "r²SCAN-D4": 14.1, "LC-ωPBE-D3(BJ)": 27.5, "CCSD(T)": 23.0, "ωB97M-V in C-PCM": 13.9}, "energy_without_thermal_terms_by_ωB97M-V_kJ_per_mol": -66.2, "centre": "Si2", "centre's_charge": 1.54, "centre's_neighbours": [{"atoms": "Si2–Si5", "group": "SiH₂(O), which leaves", "length_ang": 2.349, "bond_order": 0.83, "charge": 0.68}, {"atoms": "Si2–O1", "group": "OH", "length_ang": 1.765, "bond_order": 0.54, "charge": -0.91, "hydrogen_bonds_accepted": 1, "angle_from_the_leaving_atom": 98}, {"atoms": "Si2–O3", "group": "OH", "length_ang": 1.684, "bond_order": 0.7, "charge": -0.92, "hydrogen_bonds_accepted": 0, "angle_from_the_leaving_atom": 121}, {"atoms": "Si2–O4", "group": "OH", "length_ang": 1.702, "bond_order": 0.66, "charge": -0.89, "hydrogen_bonds_accepted": 1, "angle_from_the_leaving_atom": 119}, {"atoms": "Si2–F7", "group": "F", "length_ang": 1.803, "bond_order": 0.42, "charge": -0.67, "hydrogen_bonds_accepted": 0, "angle_from_the_leaving_atom": 84}]}, {"point": "saddle 2", "what": "Between the two ends of its descents, Si2–Si5 breaks.", "unstable_mode_per_cm": "137i", "that_mode_mostly_changes": ["Si2–Si5"], "free_energy_at_25_C_kJ_per_mol": {"ωB97M-V": 55.2, "PBE0-D3(BJ)": 61.7, "r²SCAN-D4": 56.2, "LC-ωPBE-D3(BJ)": 81.5, "CCSD(T)": 62.9, "ωB97M-V in C-PCM": 44.9}, "energy_without_thermal_terms_by_ωB97M-V_kJ_per_mol": -26.1, "centre": "Si2", "centre's_charge": 1.88, "centre's_neighbours": [{"atoms": "Si2–Si5", "group": "SiH₂(O), which leaves", "length_ang": 3.094, "bond_order": 0.28, "charge": 0.22}, {"atoms": "Si2–O1", "group": "OH", "length_ang": 1.656, "bond_order": 0.71, "charge": -0.89, "hydrogen_bonds_accepted": 1, "angle_from_the_leaving_atom": 85}, {"atoms": "Si2–O3", "group": "OH", "length_ang": 1.644, "bond_order": 0.74, "charge": -0.9, "hydrogen_bonds_accepted": 1, "angle_from_the_leaving_atom": 77}, {"atoms": "Si2–O4", "group": "OH", "length_ang": 1.645, "bond_order": 0.75, "charge": -0.91, "hydrogen_bonds_accepted": 0, "angle_from_the_leaving_atom": 86}, {"atoms": "Si2–F7", "group": "F", "length_ang": 1.636, "bond_order": 0.57, "charge": -0.62, "hydrogen_bonds_accepted": 0, "angle_from_the_leaving_atom": 175}]}, {"point": "intermediate 2", "what": "an intermediate with the bond broken and a new group on the centre", "molecules": "SiH₃O₃F + SiH₃O⁻ + 3 H₂O", "free_energy_at_25_C_kJ_per_mol": {"ωB97M-V": 27.0, "PBE0-D3(BJ)": 30.7, "r²SCAN-D4": 21.3, "LC-ωPBE-D3(BJ)": 54.2, "CCSD(T)": 35.1, "ωB97M-V in C-PCM": 14.8}, "energy_without_thermal_terms_by_ωB97M-V_kJ_per_mol": -52.1, "centre": "Si2", "centre's_charge": 1.98, "centre's_neighbours": [{"atoms": "Si2–Si5", "group": "SiH₂(O), which leaves", "length_ang": 4.164, "bond_order": 0, "charge": 0.2}, {"atoms": "Si2–O1", "group": "OH", "length_ang": 1.629, "bond_order": 0.76, "charge": -0.93, "hydrogen_bonds_accepted": 1, "angle_from_the_leaving_atom": 82}, {"atoms": "Si2–O3", "group": "OH", "length_ang": 1.619, "bond_order": 0.8, "charge": -0.96, "hydrogen_bonds_accepted": 0, "angle_from_the_leaving_atom": 45}, {"atoms": "Si2–O4", "group": "OH", "length_ang": 1.623, "bond_order": 0.78, "charge": -0.95, "hydrogen_bonds_accepted": 0, "angle_from_the_leaving_atom": 100}, {"atoms": "Si2–F7", "group": "F", "length_ang": 1.616, "bond_order": 0.61, "charge": -0.6, "hydrogen_bonds_accepted": 0, "angle_from_the_leaving_atom": 149}]}, {"point": "saddle 3", "what": "Between the two ends of its descents, H12 moves from O3 to Si5.", "unstable_mode_per_cm": "1011i", "that_mode_mostly_changes": ["O3–H12", "Si5–H12"], "free_energy_at_25_C_kJ_per_mol": {"ωB97M-V": 28.8, "PBE0-D3(BJ)": 29.7, "r²SCAN-D4": 15.9, "LC-ωPBE-D3(BJ)": 52.6, "CCSD(T)": 37.5, "ωB97M-V in C-PCM": 19.6}, "energy_without_thermal_terms_by_ωB97M-V_kJ_per_mol": -41.5, "centre": "Si2", "centre's_charge": 1.95, "centre's_neighbours": [{"atoms": "Si2–Si5", "group": "SiH₂(O), which leaves", "length_ang": 4.089, "bond_order": 0, "charge": 0.39}, {"atoms": "Si2–O1", "group": "OH", "length_ang": 1.64, "bond_order": 0.73, "charge": -0.93, "hydrogen_bonds_accepted": 1, "angle_from_the_leaving_atom": 83}, {"atoms": "Si2–O3", "group": "OH", "length_ang": 1.601, "bond_order": 0.88, "charge": -1.02, "hydrogen_bonds_accepted": 0, "angle_from_the_leaving_atom": 41}, {"atoms": "Si2–O4", "group": "OH", "length_ang": 1.633, "bond_order": 0.76, "charge": -0.95, "hydrogen_bonds_accepted": 0, "angle_from_the_leaving_atom": 105}, {"atoms": "Si2–F7", "group": "F", "length_ang": 1.624, "bond_order": 0.6, "charge": -0.6, "hydrogen_bonds_accepted": 0, "angle_from_the_leaving_atom": 147}], "other_changing_bonds": [{"atoms": "O3–H12", "length_ang": 1.178, "bond_order": 0.43}, {"atoms": "Si5–H12", "length_ang": 1.894, "bond_order": 0.48}]}, {"point": "the products' complex", "molecules": "SiH₃O₃F + SiH₃O⁻ + 3 H₂O", "free_energy_at_25_C_kJ_per_mol": {"ωB97M-V": -111.0, "PBE0-D3(BJ)": -101.4, "r²SCAN-D4": -123.5, "LC-ωPBE-D3(BJ)": -90.1, "CCSD(T)": -110.1, "ωB97M-V in C-PCM": -126.2}, "energy_without_thermal_terms_by_ωB97M-V_kJ_per_mol": -185.9, "centre": "Si2", "centre's_charge": 1.99, "centre's_neighbours": [{"atoms": "Si2–Si5", "group": "SiH₃(O), which leaves", "length_ang": 4.95, "bond_order": 0, "charge": 1.02}, {"atoms": "Si2–O1", "group": "OH", "length_ang": 1.632, "bond_order": 0.76, "charge": -0.95, "hydrogen_bonds_accepted": 0}, {"atoms": "Si2–O3", "group": "OH", "length_ang": 1.618, "bond_order": 0.8, "charge": -0.97, "hydrogen_bonds_accepted": 0}, {"atoms": "Si2–O4", "group": "OH", "length_ang": 1.629, "bond_order": 0.77, "charge": -0.95, "hydrogen_bonds_accepted": 0}, {"atoms": "Si2–F7", "group": "F", "length_ang": 1.61, "bond_order": 0.62, "charge": -0.59, "hydrogen_bonds_accepted": 0}]}], "barrier": {"at_25_C_kJ_per_mol": {"ωB97M-V": 55.2, "PBE0-D3(BJ)": 61.7, "r²SCAN-D4": 60.1, "LC-ωPBE-D3(BJ)": 81.5, "CCSD(T)": 62.9, "ωB97M-V in C-PCM": 44.9}, "range_over_the_methods_kJ_per_mol": 36.6, "that_range_as_percent_of_ωB97M-V's_barrier": 66, "by_ωB97M-V_it_runs": "from the separate reactants to saddle 2", "its_parts_by_ωB97M-V_kJ_per_mol": {"energy_in_a_vacuum": -136.6, "the_continuum": 110.5, "zero_point_energy": 17.6, "thermal_enthalpy": -6.9, "minus_T_times_entropy": 70.6}, "the_same_rise_by_the_structures'_B3LYP-D4_kJ_per_mol": 76.1}, "rates": [{"celsius": 25, "barrier_by_ωB97M-V_kJ_per_mol": 55.2, "log10_of_the_rate_per_second_with_1_mol_per_L_of_etchant": {"ωB97M-V": 3.1, "PBE0-D3(BJ)": 2.0, "r²SCAN-D4": 2.3, "LC-ωPBE-D3(BJ)": -1.5, "CCSD(T)": 1.8, "ωB97M-V in C-PCM": 4.9}, "log10_of_the_dilute_rate_constant_from_the_separate_reactants_by_ωB97M-V_L_per_mol_s": 3.1}, {"celsius": 80, "barrier_by_ωB97M-V_kJ_per_mol": 67.6, "log10_of_the_rate_per_second_with_1_mol_per_L_of_etchant": {"ωB97M-V": 2.9, "PBE0-D3(BJ)": 1.9, "r²SCAN-D4": 2.7, "LC-ωPBE-D3(BJ)": -1.0, "CCSD(T)": 1.7, "ωB97M-V in C-PCM": 4.4}}], "net_reaction": {"about": "That bond's reaction with the neutral reagent, between separate molecules in the continuum with no explicit water, each at 1 mol/L but for water, which is pure. Against eight measured equilibria, ωB97M-V's net reactions are 28 kJ/mol (109%) too favourable for the four in which HF replaces a borate's OH, and 6 (47%) off on average for the rest. Against the NBS tables (Wagman et al., J. Phys. Chem. Ref. Data 11, Suppl. 2, 1982), ωB97M-V in SMD hydrates a lone HF 14 kJ/mol (43%) too weakly, and a water 4 kJ/mol (16%) too strongly, which by itself makes the side with HF too high.", "smiles": "F + O[SiH2][Si](O)(O)O >> O[SiH3] + O[Si](O)(O)F", "free_energy_at_25_C_kJ_per_mol": {"ωB97M-V": -173.0, "PBE0-D3(BJ)": -152.3, "r²SCAN-D4": -170.6, "LC-ωPBE-D3(BJ)": -157.8, "CCSD(T)": -170.8, "ωB97M-V in C-PCM": -174.5}, "energy_without_thermal_terms_by_ωB97M-V_kJ_per_mol": -163.9}, "other_saddles_or_held_points": {"about": "These are the structures' own B3LYP-D4 energies, with no thermal terms, above the reactants' complex. None is on the paths above.", "list": [{"between": ["the products' complex", "a side reaction's product"], "is_a_saddle": true, "energy_kJ_per_mol": -33.5, "changing_bonds_ang": ["O–Si 2.32"]}, {"between": ["the products' complex", "intermediate 1"], "is_a_saddle": true, "energy_kJ_per_mol": 102.6, "changing_bonds_ang": ["Si–Si 3.25", "Si–H 2.54"]}]}, "starts_in_the_search": 25795, "series": ["Si(OH)₃ bound to a substituted Si, in which what changes is the group that leaves", "Si(OH)₃–SiH₂OH with each etchant"], "structures_ang": {"the separate cluster": ["O -0.403 1.040 -2.103", "Si -0.522 1.294 -0.459", "Si 0.334 -0.631 0.563", "O 1.920 -0.912 0.215", "O 0.405 -0.505 2.205", "O -0.640 -1.862 0.066", "H -0.718 1.735 -2.702", "H -1.938 1.532 -0.065", "H 0.263 2.492 -0.055", "H 2.176 -1.027 -0.712", "H -0.420 -0.385 2.699", "H -0.454 -2.773 0.347"], "the reactants' complex": ["O -1.364 2.517 2.139", "Si -0.546 1.491 1.139", "O 0.875 1.092 1.871", "O -0.266 2.257 -0.285", "Si -1.929 -0.389 0.858", "O -1.228 -1.490 -0.181", "F 1.342 1.062 -1.853", "O -0.400 -0.683 -2.556", "O 2.513 -0.165 0.153", "O 1.217 -2.610 0.442", "H -0.947 3.357 2.390", "H 1.548 0.626 1.297", "H 0.377 1.824 -0.932", "H -2.129 -1.122 2.135", "H -3.274 0.009 0.351", "H -0.968 -1.171 -1.098", "H 0.289 0.014 -2.336", "H -1.080 -0.220 -3.069", "H 2.127 -1.071 0.185", "H 2.135 0.252 -0.667", "H 0.308 -2.287 0.233", "H 1.398 -3.295 -0.218"], "saddle 1": ["O 1.305 1.711 0.258", "Si 0.277 0.595 1.008", "O 0.279 1.210 2.555", "O -1.138 0.890 0.171", "Si 1.253 -1.460 0.532", "O 2.564 -1.357 -0.513", "F -0.863 -1.044 2.111", "O -0.817 0.328 -2.547", "O 1.946 0.714 -2.253", "O -3.159 -0.816 1.058", "H 1.078 2.650 0.342", "H -0.235 0.627 3.139", "H -1.929 0.357 0.420", "H 0.238 -2.359 -0.086", "H 1.796 -2.133 1.739", "H 2.443 -0.701 -1.240", "H -1.258 1.008 -3.078", "H -1.001 0.576 -1.611", "H 1.828 1.250 -1.437", "H 1.016 0.542 -2.526", "H -2.316 -1.063 1.541", "H -3.306 -1.526 0.416"], "intermediate 1": ["O -0.913 -0.326 1.049", "Si -1.215 -0.477 -0.684", "O -2.842 -0.154 -0.394", "O -0.649 -2.083 -0.680", "Si 0.231 1.228 -1.405", "O 1.081 1.999 -0.170", "F -1.584 -0.662 -2.439", "O 1.792 -2.443 0.505", "O -0.670 2.199 1.934", "O 2.758 0.116 1.169", "H -0.890 1.260 1.683", "H -3.361 -0.126 -1.210", "H -0.662 -2.484 -1.562", "H 1.298 0.718 -2.311", "H -0.510 2.264 -2.190", "H 2.200 0.772 0.702", "H 0.900 -2.381 0.082", "H 1.649 -2.959 1.313", "H -1.475 2.708 1.752", "H 0.518 2.232 0.609", "H -0.038 -0.641 1.319", "H 2.382 -0.760 0.926"], "saddle 2": ["O -1.363 -1.391 -0.485", "Si 0.199 -1.749 -0.067", "O 1.047 -0.598 0.746", "O 1.014 -2.869 -0.955", "Si 0.961 0.238 -2.313", "O 1.372 1.361 -1.018", "F -0.146 -2.704 1.215", "O -2.356 0.603 1.356", "O -0.947 2.637 -0.029", "O -0.173 0.308 3.077", "H -1.413 -0.902 -1.323", "H 1.300 0.218 0.241", "H -1.682 0.491 2.065", "H 2.274 0.163 -3.077", "H 0.214 1.135 -3.287", "H 2.024 2.057 -1.193", "H 0.350 -0.050 2.323", "H -2.162 -0.129 0.736", "H -0.134 2.188 -0.348", "H -1.453 1.938 0.440", "H 1.297 -2.526 -1.818", "H -0.223 -0.420 3.714"], "intermediate 2": ["O 1.498 1.337 -0.065", "Si 2.210 -0.013 -0.634", "O 1.957 -1.307 0.306", "O 1.861 -0.202 -2.208", "Si -1.147 -1.777 1.085", "O -1.668 -0.116 1.428", "F 3.811 0.204 -0.628", "O 0.393 1.377 2.338", "O -0.753 -0.346 -2.788", "O -1.284 1.444 -0.808", "H 1.182 1.354 0.887", "H 0.979 -1.542 0.540", "H -0.404 0.830 2.107", "H -1.656 -2.479 2.344", "H -2.288 -2.238 0.179", "H -2.547 -0.006 1.823", "H 0.863 0.871 3.018", "H 0.902 -0.272 -2.477", "H -0.985 0.036 -3.649", "H -1.071 0.311 -2.115", "H -1.520 0.907 -0.013", "H -0.333 1.626 -0.670"], "saddle 3": ["O 1.507 1.337 -0.062", "Si 2.186 -0.043 -0.633", "O 1.809 -1.341 0.224", "O 1.901 -0.127 -2.238", "Si -1.109 -1.745 1.090", "O -1.670 -0.121 1.430", "F 3.796 0.154 -0.575", "O 0.393 1.402 2.365", "O -0.741 -0.360 -2.790", "O -1.254 1.456 -0.816", "H 1.200 1.355 0.887", "H 0.690 -1.542 0.534", "H -0.402 0.859 2.132", "H -1.482 -2.485 2.360", "H -2.198 -2.281 0.180", "H -2.547 -0.028 1.834", "H 0.848 0.902 3.059", "H 0.953 -0.234 -2.518", "H -1.012 -0.008 -3.652", "H -1.053 0.307 -2.124", "H -1.515 0.929 -0.024", "H -0.300 1.615 -0.663"], "the products' complex": ["O -0.092 2.448 -0.950", "Si 0.346 2.387 0.621", "O -0.726 1.594 1.539", "O 1.877 1.871 0.830", "Si -1.604 -2.081 1.483", "O -0.798 -0.852 0.812", "F 0.359 3.920 1.109", "O 1.858 -0.775 0.452", "O 1.644 -0.877 -2.358", "O -0.880 -0.040 -1.659", "H -0.942 -0.436 -0.729", "H -0.691 -3.154 1.983", "H 1.992 0.883 0.713", "H -2.431 -1.649 2.651", "H -2.540 -2.739 0.520", "H -0.441 1.597 -1.326", "H 0.883 -0.901 0.632", "H 1.923 -0.861 -0.525", "H 2.095 -0.128 -2.777", "H -0.818 0.592 1.322", "H 0.710 -0.578 -2.244", "H -1.722 -0.223 -2.100"]}, "run_times": ["search by a learned potential (OrbMol-v2) plus a model of solvation, 7 runs (10 to 22 atoms): 32 to 1,371 s each on 16 vCPUs (AMD EPYC, Intel Xeon).", "convergence of saddles, with the descents to their ends, by B3LYP-D4 in C-PCM water, in PySCF, 12 runs (22 atoms): 170 to 1,230 s each on 8 vCPUs (AMD EPYC, Intel Xeon).", "relaxation of the lowest candidates by B3LYP-D4 in C-PCM water, in PySCF, 6 runs (22 atoms): 263 to 357 s each on 8 vCPUs (AMD EPYC).", "vibrations by B3LYP-D4 in C-PCM water, in PySCF, 7 runs (22 atoms): 399 to 782 s each on 16 vCPUs (AMD EPYC, Intel Xeon).", "def2-TZVPD single points in PySCF, in four functionals in SMD water, and in ωB97M-V also in C-PCM and a vacuum, 16 runs (2 to 22 atoms): 11 to 690 s each on 4 vCPUs (AMD EPYC, Intel Xeon).", "relaxation of the lowest candidates by B3LYP-D4 in C-PCM water, in PySCF, 5 runs (2 to 12 atoms): 12 to 149 s each on 4 vCPUs (AMD EPYC, Intel Xeon).", "vibrations by B3LYP-D4 in C-PCM water, in PySCF, 5 runs (2 to 12 atoms): 7 to 258 s each on 4 vCPUs (AMD EPYC, Intel Xeon).", "search by a learned potential (OrbMol-v2) plus a model of solvation, 3 runs (2 to 8 atoms): 11 to 142 s each on 4 vCPUs (AMD EPYC)."]}